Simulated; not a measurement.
{"material": "amorphous SiO₂/largely crystalline HfO₂ with an oxide layer of 75% Sc and 25% Nb", "family": "dipole layers between amorphous silica and largely crystalline hafnia", "design": {"dopant": "Sc", "codopant": "Nb", "share": 25}, "added_cations_1e14_per_cm2": {"Nb": 1.81, "Sc": 5.44}, "method": "Learned potentials made this structure. NEP89 quenched the two films, and PET-MAD relaxed them, and then, with every mass set to 25 u, melted the middle of the stack at 5000 K, held it at 3200 K for 4.5 ps, cooled it to 1400 K in 9 ps and then to 100 K, and relaxed it. r²SCAN at 500 eV (PAW, Γ point, dipole correction) then relaxed it for up to 12 steps, towards 0.12 eV/Å. Atoms tagged 0 stayed where the potentials put them, and those tagged 2 moved as one body. The undoped stacks' and crystalline oxides' values were calculated beforehand in the DFT code, with the same PAW files. A threshold shift is the vacuum step of a blank, which is the same stack with a layer of HfO₂, less this stack's.", "check_against_measurements": "This method missed its check: for six elements, differences between mean shifts were 0.32 V off, where 0.25 was allowed and predicting no change gives 0.44. That supports a large change's direction, and not its size. The other quantities are unchecked. No measured shift was compared for Nb. Measured with Sc alone, in other stacks: −0.05 V for a whole film of its oxide, with fixed charge taken out (Adachi et al., ECS Transactions 11(4), 157, 2007).", "limits": "There is no silicon channel, gate metal or fixed charge, and the layer was put at the interface by hand. The potentials have no explicit long-range electrostatics. PET-MAD's energies favour large dipoles more than r²SCAN's do, so it probably exaggerates differences between layers. The slab's free faces can set its gap. The melt's height is fixed by an assumed volume for each oxide, which the added thickness mostly repeats.", "note": "This is one small glass. Its step scatters from glass to glass by 0.6 to 1.2 V, depending on the layer, so only the mean of many is a prediction. A state's shares are as the DFT code divides it among the atoms, and another division would give other shares.", "zero_of_the_shifts": "The blank only adds HfO₂ to HfO₂, which should shift nothing, yet its vacuum step lies 0.26 ± 0.05 V from that of the stack with no layer, for an unknown cause. So the zero of these shifts is unsure by about that much, and those from the blank were mostly more negative than the measured ones. This layer's mean shift is negative from the blank and positive from the stack with no layer, so the calculation doesn't show which way it moves a threshold.", "threshold_shift_of_all_cells_V": {"mean": -0.209, "standard_error": 0.058, "cells": 128, "mean_from_the_stack_with_no_layer": 0.055}, "r2SCAN": {"vacuum_step_hafnia_less_silica_eV": -1.867, "slab_gap_eV": 4.047, "highest_filled_state_shares": {"O": 0.95, "Si": 0.01, "Hf": 0.02, "Nb": 0.0, "Sc": 0.02}, "lowest_empty_state_shares": {"O": 0.33, "Si": 0.02, "Hf": 0.03, "Nb": 0.59, "Sc": 0.04}, "threshold_shift_V": 0.187, "largest_force_left_eV_per_angstrom": 0.113, "dopants": {"Nb": {"effective_coordination_number": 4.44, "oxygen_bond_angstrom": 1.914, "share_of_its_oxygens_on_Si": 0.55, "share_of_its_oxygens_on_Hf": 0.45}, "Sc": {"effective_coordination_number": 5.19, "oxygen_bond_angstrom": 2.084, "share_of_its_oxygens_on_Si": 0.35, "share_of_its_oxygens_on_Hf": 0.81}}, "Si_O_Si_bridges": 39, "oxygens_on_one_Si": 18, "O_O_bonds": 0}, "structure_from_the_learned_potentials": {"cell_angstrom": [10.5, 10.5, 29.0], "elements": "O O Si O O Si O Si Si O O O Si O O O O O O O O O O Si O O O O O Si Si O Si Si O O O O Si O O O O Si Si O Si Si Si O O Si Si O Si O O O Si O O O Si O Si O O Si O O O Si O O Hf O O O Hf O Hf O O O O O O Hf O O Hf O O O O O Hf O Hf O Hf O Hf O Hf Hf O Hf Hf Hf O Hf O O Hf O O Hf O Hf O Hf O O O O O O O O Hf Hf O Hf O O O O Hf O Hf O O O Nb O O Nb O O Sc O O Sc O Sc O O O Sc Sc O O O Sc O", "tags": "1011100100000111101111000110011001011110001000101000001011010010000110101212212112111221121111211222112222122221212121221122122111121112222112121111111111111111111111", "positions_angstrom": [[7.799, 8.987, 11.485], [4.267, 9.809, 8.77], [5.985, 1.895, 12.734], [10.456, 5.514, 13.046], [1.878, 4.119, 11.756], [1.011, 0.326, 6.723], [6.202, 9.382, 6.849], [7.341, 5.597, 16.73], [4.406, 6.244, 7.191], [1.91, 1.123, 5.621], [3.037, 5.492, 7.582], [6.726, 3.792, 5.162], [10.164, 8.204, 6.61], [0.988, 6.256, 10.036], [8.451, 4.257, 11.067], [1.319, 0.947, 16.147], [6.89, 6.54, 10.801], [7.624, 4.59, 7.58], [2.434, 8.767, 10.231], [6.518, 2.495, 14.208], [4.591, 2.784, 12.665], [2.748, 0.893, 10.36], [8.337, 10.475, 7.84], [10.288, 6.881, 9.151], [7.386, 8.302, 8.888], [2.175, 4.038, 9.372], [9.278, 7.238, 10.326], [5.408, 3.419, 7.443], [9.9, 5.67, 8.145], [2.48, 2.092, 16.406], [8.084, 9.076, 13.114], [10.489, 1.35, 7.428], [3.357, 1.663, 6.148], [2.102, 5.198, 10.524], [8.288, 2.269, 6.508], [6.261, 4.057, 9.993], [3.31, 6.249, 10.896], [4.402, 8.443, 12.023], [7.782, 7.82, 10.379], [9.252, 4.658, 5.658], [2.946, 2.609, 7.429], [0.332, 9.541, 5.997], [5.478, 0.365, 12.614], [2.288, 4.052, 7.757], [7.985, 3.82, 6.19], [8.599, 2.178, 9.144], [8.446, 2.609, 10.734], [4.647, 9.438, 7.229], [2.779, 10.128, 9.364], [0.233, 6.815, 5.975], [1.908, 10.267, 7.947], [6.268, 4.406, 8.433], [8.918, 1.454, 7.746], [4.84, 5.424, 5.826], [3.03, 7.803, 11.41], [10.433, 8.205, 8.224], [4.006, 9.548, 14.33], [7.141, 2.039, 11.566], [7.622, 9.087, 7.503], [8.811, 10.434, 13.563], [4.16, 0.255, 6.376], [5.475, 5.844, 8.4], [6.971, 4.981, 11.181], [4.175, 7.852, 6.982], [10.364, 5.351, 6.613], [8.543, 8.26, 6.45], [1.026, 4.237, 6.756], [5.112, 9.375, 13.186], [6.561, 8.803, 13.703], [4.233, 2.712, 5.232], [9.842, 2.247, 11.427], [5.255, 3.833, 5.847], [3.104, 5.712, 17.9], [6.675, 0.662, 23.778], [6.813, 2.578, 19.734], [6.678, 4.161, 23.788], [1.424, 0.66, 23.779], [8.255, 4.182, 16.867], [2.719, 9.402, 23.41], [9.076, 0.95, 16.201], [1.698, 5.858, 19.653], [9.445, 2.409, 22.019], [8.402, 9.701, 18.61], [8.317, 6.834, 17.077], [0.378, 2.493, 18.166], [9.116, 7.661, 23.831], [6.723, 5.908, 21.826], [0.121, 3.451, 12.78], [5.498, 4.181, 20.136], [6.72, 9.411, 21.821], [2.856, 5.56, 15.84], [0.358, 0.628, 20.06], [2.936, 9.579, 17.903], [5.46, 9.427, 18.136], [6.724, 2.418, 21.824], [0.274, 7.73, 20.162], [9.572, 3.999, 18.564], [1.472, 5.906, 21.826], [2.722, 2.405, 23.412], [6.676, 7.662, 23.78], [6.749, 9.217, 19.681], [5.572, 2.37, 18.178], [7.971, 9.408, 23.405], [4.192, 9.404, 22.019], [0.058, 0.659, 22.305], [7.972, 2.407, 23.409], [5.85, 0.648, 20.102], [7.972, 5.908, 23.411], [2.72, 5.903, 23.414], [0.057, 7.658, 22.305], [3.865, 7.655, 23.836], [4.352, 0.667, 18.326], [3.87, 4.154, 23.838], [8.014, 7.51, 19.794], [5.306, 7.656, 22.308], [5.462, 7.618, 20.09], [4.194, 5.906, 22.026], [9.78, 0.638, 18.042], [1.423, 7.655, 23.781], [0.06, 4.159, 22.309], [2.732, 7.64, 19.646], [1.667, 9.427, 19.64], [9.116, 0.656, 23.83], [9.443, 9.41, 22.013], [3.93, 5.567, 14.065], [3.864, 0.65, 23.832], [1.474, 2.415, 21.825], [2.959, 2.434, 17.986], [0.314, 4.085, 20.217], [2.97, 0.68, 19.858], [2.657, 9.554, 15.738], [5.311, 4.158, 22.313], [3.749, 0.99, 16.237], [1.729, 2.416, 19.729], [2.818, 4.148, 19.85], [4.196, 2.408, 22.025], [1.47, 9.406, 21.822], [9.119, 4.156, 23.832], [5.305, 0.656, 22.306], [6.776, 5.453, 15.201], [9.488, 7.755, 18.494], [1.427, 4.158, 23.787], [0.964, 9.265, 14.687], [9.444, 5.908, 22.022], [0.411, 7.178, 13.705], [1.116, 6.414, 15.253], [2.148, 3.546, 15.773], [5.373, 4.464, 14.313], [9.13, 7.874, 13.561], [6.097, 5.63, 17.829], [6.731, 5.941, 19.81], [1.372, 1.878, 13.19], [0.08, 5.844, 18.344], [2.802, 2.188, 11.835], [6.32, 4.813, 12.624], [4.381, 4.106, 18.328], [9.607, 2.772, 14.336], [8.481, 2.021, 18.814], [3.361, 7.635, 16.22], [10.455, 0.636, 14.494], [8.123, 2.543, 15.503], [4.627, 4.18, 16.066], [0.337, 9.295, 18.048], [8.028, 4.351, 19.736], [4.061, 7.788, 18.133], [1.835, 7.658, 12.539]]}, "structure_after_r2SCAN": {"cell_angstrom": [10.5, 10.5, 29.0], "elements": "O O Si O O Si O Si Si O O O Si O O O O O O O O O O Si O O O O O Si Si O Si Si O O O O Si O O O O Si Si O Si Si Si O O Si Si O Si O O O Si O O O Si O Si O O Si O O O Si O O Hf O O O Hf O Hf O O O O O O Hf O O Hf O O O O O Hf O Hf O Hf O Hf O Hf Hf O Hf Hf Hf O Hf O O Hf O O Hf O Hf O Hf O O O O O O O O Hf Hf O Hf O O O O Hf O Hf O O O Nb O O Nb O O Sc O O Sc O Sc O O O Sc Sc O O O Sc O", "tags": "1011100100000111101111000110011001011110001000101000001011010010000110101212212112111221121111211222112222122221212121221122122111121112222112121111111111111111111111", "positions_angstrom": [[7.69, 8.947, 11.434], [4.267, 9.809, 8.77], [5.94, 1.751, 12.609], [10.377, 5.436, 12.893], [1.839, 4.053, 11.738], [1.011, 0.326, 6.723], [6.202, 9.382, 6.849], [7.231, 5.397, 16.462], [4.406, 6.244, 7.191], [1.91, 1.123, 5.621], [3.037, 5.492, 7.582], [6.726, 3.792, 5.162], [10.164, 8.204, 6.61], [0.973, 6.206, 10.022], [8.442, 4.164, 11.088], [1.239, 0.732, 15.958], [6.932, 6.461, 10.741], [7.624, 4.59, 7.58], [2.411, 8.663, 10.136], [6.452, 2.311, 14.08], [4.562, 2.686, 12.572], [2.69, 0.795, 10.358], [8.337, 10.475, 7.84], [10.288, 6.881, 9.151], [7.386, 8.302, 8.888], [2.152, 3.979, 9.362], [9.297, 7.262, 10.336], [5.408, 3.419, 7.443], [9.9, 5.67, 8.145], [2.396, 1.896, 16.141], [7.989, 9.002, 13.046], [10.489, 1.35, 7.428], [3.357, 1.663, 6.148], [2.068, 5.132, 10.51], [8.288, 2.269, 6.508], [6.258, 3.995, 9.965], [3.311, 6.145, 10.818], [4.405, 8.311, 11.865], [7.775, 7.777, 10.349], [9.252, 4.658, 5.658], [2.946, 2.609, 7.429], [0.332, 9.541, 5.997], [5.385, 0.249, 12.455], [2.288, 4.052, 7.757], [7.985, 3.82, 6.19], [8.599, 2.178, 9.144], [8.433, 2.528, 10.727], [4.647, 9.438, 7.229], [2.763, 10.057, 9.34], [0.233, 6.815, 5.975], [1.908, 10.267, 7.947], [6.268, 4.406, 8.433], [8.918, 1.454, 7.746], [4.84, 5.424, 5.826], [3.003, 7.692, 11.309], [10.433, 8.205, 8.224], [3.886, 9.389, 14.117], [7.102, 1.925, 11.474], [7.622, 9.087, 7.503], [8.693, 10.384, 13.431], [4.16, 0.255, 6.376], [5.475, 5.844, 8.4], [6.976, 4.912, 11.135], [4.175, 7.852, 6.982], [10.364, 5.351, 6.613], [8.543, 8.26, 6.45], [1.026, 4.237, 6.756], [5.051, 9.255, 13.036], [6.476, 8.734, 13.651], [4.233, 2.712, 5.232], [9.817, 2.136, 11.427], [5.255, 3.833, 5.847], [3.0, 5.495, 17.643], [6.589, 0.408, 23.464], [6.736, 2.337, 19.424], [6.592, 3.907, 23.474], [1.338, 0.406, 23.465], [8.128, 3.983, 16.631], [2.633, 9.148, 23.096], [9.019, 0.701, 15.966], [1.614, 5.623, 19.35], [9.359, 2.156, 21.705], [8.351, 9.456, 18.343], [8.229, 6.624, 16.779], [0.3, 2.27, 17.883], [9.03, 7.408, 23.517], [6.637, 5.654, 21.513], [0.075, 3.375, 12.755], [5.418, 3.932, 19.83], [6.634, 9.157, 21.507], [2.71, 5.392, 15.593], [0.28, 0.378, 19.757], [2.89, 9.35, 17.644], [5.408, 9.19, 17.824], [6.638, 2.164, 21.511], [0.198, 7.479, 19.85], [9.49, 3.767, 18.269], [1.386, 5.652, 21.513], [2.636, 2.151, 23.098], [6.59, 7.409, 23.466], [6.681, 8.968, 19.368], [5.506, 2.14, 17.866], [7.885, 9.154, 23.091], [4.106, 9.15, 21.705], [-0.028, 0.405, 21.991], [7.886, 2.154, 23.095], [5.763, 0.402, 19.786], [7.886, 5.654, 23.098], [2.634, 5.649, 23.1], [-0.029, 7.404, 21.992], [3.779, 7.402, 23.523], [4.292, 0.436, 18.043], [3.784, 3.9, 23.525], [7.941, 7.258, 19.478], [5.22, 7.402, 21.995], [5.387, 7.377, 19.78], [4.108, 5.652, 21.712], [9.729, 0.39, 17.781], [1.337, 7.401, 23.468], [-0.025, 3.905, 21.995], [2.664, 7.404, 19.368], [1.604, 9.178, 19.343], [9.03, 0.402, 23.516], [9.357, 9.156, 21.699], [3.764, 5.358, 13.842], [3.778, 0.396, 23.518], [1.388, 2.161, 21.512], [2.887, 2.222, 17.71], [0.231, 3.85, 19.914], [2.896, 0.455, 19.566], [2.558, 9.354, 15.52], [5.225, 3.904, 21.999], [3.663, 0.794, 15.955], [1.652, 2.19, 19.432], [2.737, 3.916, 19.575], [4.11, 2.154, 21.711], [1.384, 9.152, 21.509], [9.034, 3.903, 23.519], [5.22, 0.402, 21.993], [6.628, 5.275, 14.972], [9.418, 7.517, 18.181], [1.341, 3.904, 23.473], [0.855, 9.096, 14.482], [9.358, 5.654, 21.709], [0.319, 7.104, 13.549], [0.989, 6.294, 15.094], [2.029, 3.347, 15.512], [5.221, 4.263, 14.101], [9.03, 7.798, 13.46], [5.99, 5.448, 17.564], [6.666, 5.692, 19.513], [1.341, 1.777, 13.113], [-0.004, 5.599, 18.038], [2.737, 2.12, 11.764], [6.251, 4.711, 12.52], [4.295, 3.887, 18.036], [9.546, 2.65, 14.26], [8.393, 1.784, 18.491], [3.288, 7.425, 15.965], [10.387, 0.5, 14.302], [8.026, 2.297, 15.357], [4.5, 3.971, 15.852], [0.292, 9.042, 17.735], [7.951, 4.097, 19.452], [4.02, 7.543, 17.864], [1.806, 7.543, 12.432]]}, "run_times": ["melt and quench of 2 cells with the learned potential PET-MAD, 64 runs (166 atoms): 2,977 to 4,756 s each on 4 vCPUs (AMD EPYC, Intel Xeon).", "r²SCAN relaxation, 128 runs (166 atoms): 106 to 1,069 s each on 16 vCPUs (AMD EPYC, Intel Xeon).", "HSE06 single point, 4 runs (166 atoms): 467 to 502 s each on 16 vCPUs (AMD EPYC)."]}